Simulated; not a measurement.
{"formula": "Sr2MnSi2O7", "space_group": "P-42_1m", "property": "band gap", "method": {"name": "HSE06, without phonons or spin–orbit coupling", "program": "dft", "known_error": "We have no test on such salts of divalent manganese, and in our tests on ten ionic halides without moments, to which it gave 4 to 6 eV, HSE06 was 1.1 to 2.6 eV narrower than the measured band gap."}, "notes": ["Excitations within a partly filled d shell can absorb light far below this gap.", "The remaining notes are on the crystal's structure and ground state.", "r²SCAN+U can choose the wrong magnetic order, or give one to a crystal that really has none."], "values": {"band_gap_eV": 4.35, "gap_type": "indirect", "valence_top_at": "Z", "conduction_bottom_at": "Γ", "least_direct_gap_eV": 4.4, "least_direct_gap_at": "Γ", "sizes_of_the_largest_moments_within_atomic_spheres_μB": {"Mn": 4.07}}, "structure": {"cell": {"a": 8.143, "c": 5.157}, "sites": [["Sr", "4e", 0.1665, 0.6665, 0.4939], ["Mn", "2a", 0, 0, 0], ["Si", "4e", 0.3632, 0.8632, 0.0616], ["O", "2c", 0, 0.5, 0.8335], ["O", "4e", 0.3601, 0.8601, 0.7511], ["O", "8f", 0.0784, 0.196, 0.7914]], "relaxed_in": "r²SCAN+U (U = 1.7 eV on Mn)", "starting_structure": "a measured one from the Crystallography Open Database"}, "ground_state": {"method": "r²SCAN+U", "program": "dft", "energy_above_hull_meV_per_atom": 0, "band_gap_eV": 3.4, "magnetic_order": "antiferromagnetic"}, "run_times": {"this_property": ["HSE06 single point (24 atoms, 16 k-points, spin-polarised): 99 s on 16 vCPUs (Intel Xeon)."]}}